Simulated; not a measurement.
{"formula": "Mg14CoMnO16", "space_group": "P4/mmm", "property": "vacancy", "of": {"defect": "Mg vacancy", "site": ["Mg", "2e", 0, 0.5, 0.5], "charge": 0}, "method": {"name": "r²SCAN+U (U = 2.3 eV on Co and 1.7 eV on Mn) supercell, relaxed in a fixed cell", "program": "dft", "known_error": ""}, "notes": ["It is in an antiferromagnetic supercell of 128 atoms that repeats every 12.0 Å.", "In the compound the chemical potential of Mg is at most its element's, and wherever it is lower, the vacancy costs less by as much.", "Only the neutral defect was calculated, though in a crystal with a gap a charged one may cost less.", "An element's sites are numbered in the order in which the structure lists them.", "The remaining notes are on the crystal's structure and ground state.", "In our tests on oxides, the gap in r²SCAN with a U missed measured ones by 0.5 eV on average, and was about as often too wide as too narrow.", "r²SCAN+U can choose the wrong magnetic order, or give one to a crystal that really has none."], "caution": "Some of these results are doubtful; see the notes after them.", "values": {"formation_energy_with_its_atom_put_in_its_element_eV": 4.47, "element_as": "hcp Mg (space group P6_3/mmc)", "change_of_net_moment_muB": 2.0}, "structure": {"cell": {"a": 8.454, "c": 4.227}, "sites": [["Mg", "2e", 0, 0.5, 0.5], ["Mg", "4k", 0.2488, 0.2488, 0.5], ["Mg", "4l", 0.2497, 0, 0], ["Mg", "4n", 0.2477, 0.5, 0], ["Co", "1b", 0, 0, 0.5], ["Mn", "1d", 0.5, 0.5, 0.5], ["O", "1a", 0, 0, 0], ["O", "1c", 0.5, 0.5, 0], ["O", "2f", 0, 0.5, 0], ["O", "4j", 0.2499, 0.2499, 0], ["O", "4m", 0.2519, 0, 0.5], ["O", "4o", 0.2428, 0.5, 0.5]], "relaxed_in": "r²SCAN+U (U = 2.3 eV on Co and 1.7 eV on Mn)", "starting_structure": "a calculated one from the Materials Project"}, "ground_state": {"method": "r²SCAN+U", "program": "dft", "energy_above_hull_meV_per_atom": 9, "magnetic_order": "antiferromagnetic"}, "notes_on_the_results": {"notes": ["Those differ slightly, which adds to the error of any difference between the runs, and can by itself fail a check.", "Of the sites that DFT relaxed, the cheapest is Mg1.", "Relaxing moves the nearest atoms: 6 O by 0.11 to 0.32 Å outwards.", "The crystal's gap in r²SCAN+U is 2.32 eV, and the vacancy leaves 2.0 empty states in it, about 0.9 eV above the valence band.", "If Mg's charge in the crystal is +2, as was assumed, its vacancy leaves two holes. A U can hold them on single atoms, so relaxations were started with them on chosen atoms, and with none chosen. In the lowest, they go mainly to 2 Mn at 4.2 Å from the empty site. The moment within those atoms' spheres is 3.3 μB, against 4.1 in the crystal. Every start ended in that state. No start put a lone hole on a single anion. Other placements may be lower.", "One Mg lies 8.5 Å away, about as far as the supercell reaches, yet its bond to one O, which is 6.4 Å from the defect, goes from 2.05 to 2.21 Å. So the distortion may be that of the defect and its copies together, and a lone one's may differ. A learned potential (PET-OMat) gave DFT its first guesses, and found no other low minimum by pushing the atoms around this vacancy. Two further starting structures for DFT, on one of the sites, had a new bond between two of the vacancy's anions. Those gave no clearly lower form. Also relaxed: Mg4, 0.42 eV higher (its largest move is O's 0.22 Å); Mg2, 0.55 eV higher (its largest move is O's 0.22 Å); another Mg2, 0.61 eV higher (its largest move is O's 0.19 Å); Mg3, 0.71 eV higher.", "The remaining notes are on the crystal's structure and ground state.", "The lowest calculated mixture of competing phases rests on the fitted energy of Co, with which that metal's compounds are usually off by 0.1 eV for each of its atoms, and seldom by over 0.3. Alloys and other metal-rich compounds of Co are left out in r²SCAN+U, and one of them might lower the mixture."]}, "run_times": {"this_property": ["The learned potential PET-OMat, relaxations of a supercell with a vacancy (127 atoms, 5 defect positions): 71 s on 16 vCPUs (Intel Xeon).", "r²SCAN+U single point, 9 runs (spin-polarised): from 15 s (64 atoms, 12 k-points) to 9.7 min (127 atoms, 6 k-points) on 16 vCPUs, summing to 30 min.", "r²SCAN+U relaxation in a fixed cell, 21 runs (6 k-points, spin-polarised): from 95 s (128 atoms, 5 steps) to 21 min (127 atoms, 12 steps) on 16 vCPUs, summing to 2.3 h.", "r²SCAN+U single point (127 atoms, 6 k-points, spin-polarised): 11 min on 16 vCPUs (AMD EPYC).", "r²SCAN+U relaxation in a fixed cell (127 atoms, 6 k-points, spin-polarised, 14 steps): 67 min on 16 vCPUs (AMD EPYC).", "Together these used 66 vCPU-hours.", "Its runs, timed or not, include those on the perfect crystal, but not any shared ones behind its element's energy."]}}